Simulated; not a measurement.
{"film": "amorphous In–Ga–Zn oxide (In:Ga:Zn = 2:1:2)", "defect": "one added H", "method": "Plane-wave PAW DFT in VASP 6.6.1, with the potentials In_d, Ga_d_GW, Zn, O and H, at 450 eV, in a periodic amorphous cell of about 72 metal atoms, made self-consistent at the one k-point (¼, ¼, ¼). Each run begins with a rough one in PBEsol, which in a charged cell gives a BRMIX warning, as it starts from neutral atoms. Every run is a single point at a structure that r²SCAN relaxed in our DFT code, in a cell that a learned potential had quenched. A defect's structure is a minimum from a search about one site. It needn't be the lowest there, nor its charge the stable one. The cell has one defect for about 100 O, and a uniform background cancels any charge. Its O are matched to the perfect film's by the least movement, which also names any vacant site, and a distance from the defect is from the nearest of that site and its H. r²SCAN and LAK are meta-GGAs, and HSE06 is a screened hybrid. A quadrupole coupling, as NMR sees it, is C_Q = eQV_zz/h, where V_zz is the largest principal value in size of the electric field gradient at the nucleus, with the atoms at rest and no spin. η is that tensor's asymmetry, from 0 to 1, and near 1 the sign of C_Q means little. Q is 2.85783 for ²H, −25.58 for ¹⁷O, 772 for ¹¹⁵In, 107 for ⁷¹Ga and 122 for ⁶⁷Zn, in mb (Pyykkö, Mol. Phys. 116, 1328, 2018), the last good to 8%. The cores are frozen, so their polarisation is left out. The atoms described are any H, any hydroxyl's O, the nearest metal to any H on metal and, where electrons are trapped, the nearby metal or pair of metals whose spheres gain most s electrons in r²SCAN. Beside an H, those must also match the metals that hold the electrons in our DFT code. If that leaves no O or no metal, the most changed one is added, which is that within 4 Å whose 1s level the defect moves most, up or down. In, Ga and Zn count as bonded to O within 2.65, 2.35 and 2.5 Å, and to H within 2.45, 2.2 and 2.25, and H to O within 1.3.", "film's_making": "The film is modelled by 7 cubic, periodic and stoichiometric cells of 161 atoms, with no surface and no hydrogen of their own. A learned potential cooled each from a melt, at 10 K/ps from 1,900 to 700 K, at no pressure. 1 more of this film's cells was dropped for beginning to crystallise. r²SCAN relaxed the cells to zero pressure, though a cube keeps a shear stress of about 1 GPa, and aged them: it put a vacancy (neutral, and +2) or a proton at each O, or a hydride beside each metal atom, relaxed, undid that and relaxed again, and kept any form that was over 0.04 eV lower with no O–O or metal–metal bond. A wider search can still find lower ones. A sputtered or ALD film isn't made so, and its structure may differ.", "known_errors": "Against PySCF's r²SCAN with all electrons in 11 small molecules, the gradients at In, Ga and Zn were on average 10 to 12% too small with the usual potentials, and 2 to 4% with semicore ones, which free the next s and p shells. With either they were about 4% too small at O, and 3% too large at H. In four cells of amorphous InGaZnO₄, semicore potentials raised In's by 10%, Ga's by 9% and Zn's by 4%. No value here is corrected for that. In five defects' cells with the usual potentials, a cutoff of 600 eV or four k-points moved an element's in r²SCAN by under 1% on average. No larger cell was tried, and no second code has repeated a film.", "lab_check": "Against seven measured couplings of Zn, Ga and O in crystalline oxides and hydroxides, r²SCAN's median miss was 20%, which misses our bar of 15%, LAK's 20% and HSE06's 18%. r²SCAN's were 20 to 26% too small at three Ga, 43% at the one Zn, and up to 17% too large at three O. With semicore potentials, which we tried afterwards, its median miss was 18%. We found none at In or H, or in a film.", "series": "Quadrupole couplings: added H atoms in amorphous In–Ga–Zn oxide (In:Ga:Zn = 2:1:2)", "cell": {"name": "cell 3, site 140", "atoms_with_no_defect": "In28 Ga14 Zn28 O91", "side_Å": 12.62, "film's_density_g/cm³": 6.03}, "charge": "+1", "hydrogen_is": "a hydroxyl", "atoms_within_4_Å_of_the_defect_or_described_below,_by_their_numbers_in_this_cell,_xyz_in_Å": "H 161: 0.00 0.00 0.00; O 92: -0.26 0.01 0.94; O 153: 0.61 0.69 -1.39; Zn 46: -1.67 1.30 1.24; Zn 47: 1.17 2.19 -0.08; Zn 61: 2.24 -0.51 -1.00; In 11: -0.38 -1.82 1.87; In 7: -1.66 0.21 -2.12; O 83: 1.55 -2.28 -0.52; O 88: -2.91 0.73 -0.34; O 93: -0.36 2.83 1.10; O 140: 2.10 1.78 1.64; O 135: -1.47 -1.96 -2.08; O 102: -2.34 -2.12 1.02; Zn 58: 2.58 -0.02 2.18; O 77: 1.38 -1.33 2.94; Zn 42: 1.56 1.68 -2.84; O 89: 3.61 -0.39 0.54; O 113: -0.60 1.01 3.60; In 22: 0.64 -3.10 -2.20; O 144: -2.02 2.32 -2.44", "about_this_form": ["This form is a minimum in r²SCAN, but not in HSE06. Relaxing it in HSE06 in our DFT code led to another structure, with a move of 0.5 Å. All values here, HSE06's included, are at r²SCAN's structure."], "nuclei": [{"nucleus": "²H of atom 161", "is": "a hydroxyl's H", "neighbours_(and_how_many_O_each_metal_has)": "nearest O at 0.979 and 1.67 Å; its O has Zn at 1.94 Å (4 O), In at 2.06 Å (5 O)", "C_Q_MHz": {"r²SCAN": 0.242, "LAK": 0.24, "HSE06": 0.242}, "η": {"r²SCAN": 0.05, "LAK": 0.05, "HSE06": 0.05}}, {"nucleus": "¹⁷O of atom 92", "is": "a hydroxyl's O", "neighbours_(and_how_many_O_each_metal_has)": "Zn at 1.94 Å (4 O), In at 2.06 Å (5 O); H at 0.979 Å", "from_the_defect_Å": 0.98, "in_the_perfect_film": "Zn at 1.91 Å (4 O), Zn at 2.08 Å (4 O), In at 2.09 Å (5 O), In at 2.22 Å (5 O)", "moved_from_there_Å": 0.4, "in_the_perfect_film_in_r²SCAN": {"C_Q_MHz": 2.37, "η": 0.52}, "C_Q_MHz": {"r²SCAN": 5.49, "LAK": -5.55, "HSE06": 5.64}, "η": {"r²SCAN": 0.93, "LAK": 0.94, "HSE06": 0.91}}, {"nucleus": "⁶⁷Zn of atom 42", "is": "the most changed metal within 4 Å", "neighbours": "O at 1.91, 1.99, 1.99 and 2.01 Å; nearest metal Zn at 2.83 Å", "from_the_defect_Å": 3.65, "in_the_perfect_film": "O at 1.90, 1.95, 1.99 and 2.04 Å; nearest metal Zn at 2.98 Å", "moved_from_there_Å": 0.12, "in_the_perfect_film_in_r²SCAN": {"C_Q_MHz": -17.7, "η": 0.38}, "C_Q_MHz": {"r²SCAN": 16.0, "LAK": 16.3, "HSE06": 16.5}, "η": {"r²SCAN": 0.7, "LAK": 0.7, "HSE06": 0.74}}], "other_atoms_within_4_Å": {"columns": "the atom (and its neighbours), its distance from the defect in Å, C_Q in MHz in the perfect film in r²SCAN, the same here in r²SCAN, LAK and HSE06, and η here in r²SCAN", "rows": ["O 153 (InZn3) 1.67 1.87 -2.17 -2.13 -2.31 0.46", "Zn 46 (4 O) 2.46 -25.9 17.2 17.5 -17.7 0.99", "Zn 47 (4 O) 2.49 -25.5 -10.8 -11.1 -11.4 0.71", "Zn 61 (5 O, was 4 O) 2.51 10.7 9.4 9.6 9.4 0.32", "In 11 (5 O) 2.64 295 252 249 263 0.23", "In 7 (6 O, was 5 O) 2.70 -165 202 200 214 0.64", "O 83 (InGaZn) 2.80 3.50 4.11 3.80 4.30 0.55", "O 88 (In2Zn2, was In2Zn) 3.02 4.63 -2.80 -2.58 -3.08 0.66", "O 93 (InGaZn2) 3.05 -2.51 -1.82 -1.70 -1.88 0.38", "O 140 (In2Zn2) 3.20 -1.45 -1.48 -1.41 -1.49 0.64", "O 135 (In4) 3.21 -3.12 -2.69 -2.53 -2.83 0.70", "O 102 (In4) 3.32 -2.10 -2.17 -1.96 -2.34 0.82", "Zn 58 (4 O) 3.37 16.6 17.6 17.9 -18.1 0.98", "O 77 (InZn3) 3.51 -1.27 1.38 1.34 -1.38 0.92", "O 89 (GaZn3) 3.67 2.16 2.74 2.70 2.76 0.72", "O 113 (In2Zn, was In2Zn2) 3.78 -1.48 2.17 2.01 2.29 0.26", "In 22 (6 O) 3.86 288 347 345 365 0.67", "O 144 (InZn3) 3.93 -3.55 -2.72 -2.49 -2.90 0.06"]}, "run_times": ["r²SCAN ground state, with core levels and field gradients, in VASP, 2 runs (161 to 162 atoms): 564 to 870 s each on 16 vCPUs (AMD EPYC).", "LAK ground state, with core levels and field gradients, in VASP (162 atoms): 858 s on 16 vCPUs (AMD EPYC).", "HSE06 ground state, with core levels and field gradients, in VASP (162 atoms): 3,745 s on 16 vCPUs (Intel Xeon)."]}